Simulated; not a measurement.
{"film": "CuAl2", "face": "θ-CuAl₂(101)", "precursor": "Cu(acac)2", "co_reactants": ["AlI3", "H2"], "abbreviations": {"Hacac": "acetylacetone (enol), C5H8O2", "acac": "acetylacetonate, C5H7O2"}, "about": "A calculated cycle of thermal atomic layer deposition (ALD), in growth on one face of the film itself, so it says nothing of nucleation on another material. Its values are calculated, and use a measurement only where they say so. The precursor and the process may never have been tried, and volatility wasn't calculated. * marks an adsorbed species, (g) a gas and (s) a solid. Formulas show which atoms are joined, and no multiple bonds.", "caveat": "In rev-vdW-DF2's tests of this slab with Cl, CO and an adatom, a finer k-mesh than the energies' moved an energy of adsorption by up to 0.03 eV (2.5%), a wider cell (where the site was the same) by 0.01 eV (1.1%), and more held layers by 0.11 eV (10.4%), where the percentages are of those energies' mean size. By rev-vdW-DF2's static energies this ending would take up more Al even at the film's Al-poor limit, so a lone fragment here binds to a face that would probably be partly covered. The film is taken to be this form of the crystal, though it may grow in another, or be amorphous.", "series": ["Thermal ALD on θ-CuAl₂(101) with AlI3 and then H2, in which the metal's precursor changes", "Thermal ALD on θ-CuAl₂(101) from Cu(acac)2, in which the co-reactant changes", "Thermal ALD from Cu(acac)2 and AlI3 and then H2, in which the film or its face changes"], "conditions": "Cu(acac)2 at 10 Pa for 2 s, then AlI3 at 100 Pa for 10 s, then H2 at 100 Pa for 10 s, each followed by 5 s in vacuum. Single AlI3 units are in equilibrium with larger molecules, which are taken to land as such units with no barrier.", "method": {"slab": "The slab was cut from the crystal at rev-vdW-DF2's lattice (a = 6.044, c = 4.870 Å), and is 6.3 Å thick, with its lowest 42% of atoms held and Al and Cu outermost. In rev-vdW-DF2 its surface energy is 20% above that of the lowest face that was tried, (001), at chemical potentials midway between those of the film's equilibria with its two neighbouring solids.", "dft": "Plane-wave PAW DFT in our DFT code. Each adsorbed fragment and each step was calculated alone on a slab about 11 to 14 Å wide. Learned potentials proposed poses and paths, and rev-vdW-DF2 gave the structures and the adsorbates' harmonic vibrations. r²SCAN+rVV10, optB88-vdW and RPBE are single points on those. optB88-vdW is close kin to rev-vdW-DF2, so their agreement shows little. RPBE has no dispersion, and can leave a molecule unbound on those structures, which acts as a false barrier to its landing, so its kinetics means little for bulky precursors.", "network": "The steps were listed by rule: the loss of each ligand, the scissions of small fragments, chosen transfers of H and of ligands, and the ways to volatile products. A step outside that list may be faster. A metal complex or silane that any of our cycles doses is taken only in the pose in which it lands, even where a step makes it on the face. Some have a form that is lower by 0.2 to about 2 eV, so such a step can be far too slow. A larger ligand breaks down only by the one or two routes that a rough search with the learned potential PET-MAD found easiest, and takes H in one order. That choice matters: for one Ru precursor, adding other cycles' carbon fragments cut the growth 7 to 600 times, and the precursor's own deposition thousands of times. The co-reactant by itself runs on all this cycle's steps, which depend on the precursor's ligands, so its own deposit, and whether growth counts as self-limited, can differ greatly between cycles on one face.", "rates": "Harmonic transition-state theory, on the adsorbates' own modes less a saddle's lowest, with those under 50 cm⁻¹ raised to that, and ideal gases with their full entropy. There's no tunnelling, and equivalent paths count once. Diffusion and a molecule's landing in its adsorbed state are assumed to have no barrier. An atom joins or leaves a solid, with no barrier, as a bare adatom. On a flat face a lone one usually lies well above the solid, so the last ligand may leave more easily at a real step or island. A metal atom can also do so with one of the face's O, as at a kink, and in a further run with one halogen. Either can give etching, which may or may not be real. Where DFT's layers of a compound film's own elements, or of Al or Zn, gather into islands, atoms also pass straight between those and the solids, which can speed etching as well as growth, though a step's values are a lone adatom's. Other atoms first have to leave theirs.", "simulation": "Our own mean-field rate equations, with 15 sites a nm² and nothing fitted to measurements, ran from the clean face for up to 100 cycles. Residues can go on building up for thousands, so even a growth that isn't marked as still changing may later fall, or stop. By-products never return, one with a metal, Si or B but no C or H leaves no faster than its vapour pressure in that functional allows (where it isn't also a reactant, and the calculated solids and 100 Pa of O2 can make it up; RPBE's is often many powers of ten above the others', and can give false etching), and the face keeps its structure. In a cycle, residues stay on top and block the face, and a solid that their chemical potentials favour is only noted. The precursor was also run by itself, on the steps that all its cycles on this face share, and once more with its metal's carbides, nitrides, oxides and phosphides free to grow and one atomic layer of the film within reach. Any carbon of its own can also become graphite, with no barrier, in a third such run, and in no other. In those three its own O, and its N except on a nitride, are crowded as its other fragments are. No other solid has a surface of its own, so the model can miss the growth of an oxide that ends a real window. The cycles ended sooner only where they repeated exactly, or were very slow to integrate. Any others are marked as still changing if their deposit varied by over 5% plus 0.005 atoms a nm² in the last 30, unless they swing. A swing's mean can depend on the time steps. The metal and each calculated compound of the film's two elements can grow, with no barrier to nucleation or to mixing, though a bare metal atom reaches a compound only through its pure solid, and one atomic layer of the earlier film can react in each cycle, or in the whole of a reactant's run by itself. Many windows rest on that depth. Bare foreign adatoms that are under 1e-20 a site name no solid, unless the face also holds islands of them, or bare carbon chains.", "crowding": "A fragment's binding weakens as in DFT's layers of it, or of one with the same two or more atoms other than H, and steeply beyond the densest, which a small cell can make too sharp for a large ligand. Any other, and NH3, is raised by the layer's spreading pressure times its van der Waals footprint, and if it's volatile by at most its binding. Any attraction in DFT's layers is left out, unless single atoms gather into islands. A gas with a calculated vapour pressure counts as volatile above 1e-4 Pa, a sharp switch that can itself start or stop the growth. Only this cycle's own layers lend their curves, so another cycle on this face may crowd the same fragment differently. A molecule that may lie on top of the layer takes almost no room, so one that evaporates slowly can pile up past a layer. A metal complex's saddle is raised as its reactants are, and any other by the mean of its two sides. There are no hydrogen bonds between unlike species, so NH3 and H2O are hindered too much. In 5678 of our rev-vdW-DF2 calculations of a fragment or a saddle in a layer of another, made after this rule was chosen, the mean rise was 0.52 eV, and 0.80 eV by this rule, whose mean error was 0.50 eV (77% of the rises' mean size). 40% of those layers were of O, CO, Cl or F, and 75% on pure metals. A full layer can jam, since a step's products need their whole size in it, which can give a false lack of growth. Growth can be very sensitive to those sizes: making one residue 7% smaller cut one cycle's a hundredfold, and giving fragments that differ only in H their own sizes, in place of one, moved some onsets by over 200 K, in several functionals alike. The model also assumes that H crowds only H, that bare metal atoms crowd only each other, that a co-reactant's own O, N, halogen, Si, B, Al or Zn species crowd only each other (but for O beside a halide or oxide precursor), and that all the rest crowd each other. In DFT's layers those groups do crowd each other. The assumption stands in for a real layer's defects and for reactions on top of it, so the groups' amounts can add up to more than a real face holds. One further run has a single group. Where a layer was calculated in two cells, and its lone fragment binds more strongly in the wider one than in the narrower, that gain is left out, as is any smaller repulsion."}, "checks_against_measurements": ["This model missed our pass mark against published processes (70% of each outcome right, and temperatures within 50 K, better than guessing their median and 75% in order). So did an earlier version, whose cases guided its changes. It ran at its own doses, on flat faces, and is fitted to no case, but wasn't built blind to any. Growth counted, self-limited or not, at any temperature that the paper tried, unless one foreign solid stayed favoured. The figures are rev-vdW-DF2's. Its new cases are too few for a pass. Of 6 processes that grew the metal, it grew it in 3, but all of those are just old cases with one more dose. In 6 that grew an oxide or a nitride, it grew no metal, but nothing else either. For 7 precursors, its temperatures of decomposition were a mean 219 K from the published ones (42% of the absolute temperature; +162 K with its sign), or 120 K (23%; +40 K) if their carbon can become graphite, against 85 K for guessing their median. Many of the published ones are only upper bounds, and one is disputed. On the old cases, which are no test of the changes, it grew the metal in 19 of the 24 that did (RPBE in 4, and rev-vdW-DF2 in 2 if every adsorbate crowds every other), and wrongly in 3 of the 11 that didn't. It was off by 78 K (16%; +58 K) in 18 lowest reported temperatures of growth, against 47 K for guessing, and by 267 K (50%; +255 K) in 8 of decomposition, or 126 K (24%; +37 K) with graphite, against 86 K. Temperatures outside 50 to 650 °C count as those ends, and without graphite 9 of the 15 precursors didn't decompose below 650 °C. Most of the processes that grew the metal burn the ligands of Ru, Rh or Ir, and none confirms the model's growth from a chloride, or of a silicide or an aluminide.", "The model also missed our pass mark on published processes for Co, Cu, Ni, Pt, W and four nitrides, with no silicide or aluminide among them. They were listed beforehand, but the model was then changed after runs on closely related cycles, and a few weren't calculated. In rev-vdW-DF2 it grew the metal in 13 of 15 that did (7 if every adsorbate crowds every other, and 4 in RPBE), though two of those were only a Cu precursor's own decomposition. The count stayed at 13 until more of nitrogen's steps were added, which made it 14, but that came after these results had been seen, so the gain is no test. It grew the metal in just 2 of 12 more that had been set aside as poorer tests. It grew a conducting nitride in 2 of 10 that did, and only from 450 °C. Of 28 that gave an oxide, another nitride or nothing, it wrongly grew the conductor in 11 (4 with that crowding), and nothing in 14. With O₂ or O₃ as the only co-reactant, all 12 processes of Co, Cu, Ni and W really gave oxides, but it gave the metal in 7. It was off by a mean 122 K (23% of the absolute temperature; +89 K with its sign) in 11 lowest reported temperatures of growth, most of all on the nitrides, against 79 K for guessing their median. In 11 temperatures of decomposition, many only bounds and none on Cu or Ni, it was off by 264 K (51%; +264 K), or 135 K (26%; +84 K) with graphite, against 66 K. Those figures count as 650 °C the 2 that didn't grow below that, and the 7 that didn't decompose (1 with graphite).", "Against the tabulated enthalpies of 26 whole reactions of 12 precursors (halides, carbonyls and RuO₄), for each molecule of precursor, the mean absolute error was 1.57 eV (47% of the mean size) in rev-vdW-DF2, 1.59 (47%) in r²SCAN+rVV10, 1.94 (57%) in optB88-vdW and 1.76 (52%) in RPBE. Every one was too far uphill in every method, so the methods' spread doesn't show this error. VASP repeated three of them in all but RPBE, and was a further 0.05 to 0.36 eV uphill (2% to 13% of the error). In rev-vdW-DF2, 93 differences between them of over 0.3 eV (5.1 on average) were 15% off, and 95% had the right sign. So rev-vdW-DF2 missed our pass mark (0.5 eV and 15%). For 3 that burn two precursors' ligands, the mean absolute error was 5.53 eV (8.9% of the mean size) in rev-vdW-DF2, 4.46 (7.1%) in r²SCAN+rVV10, 5.67 (9.1%) in optB88-vdW and 4.88 (7.8%) in RPBE. So rev-vdW-DF2 missed our pass mark (the same).", "Against 15 barriers of small molecules on Ru, Rh, Ir and NiAl, derived from measurements (three are those of functionals that match molecular beams, one of them RPBE), the mean absolute error was 0.41 eV (46% of the mean size) in rev-vdW-DF2, 0.50 (55%) in r²SCAN+rVV10, 0.35 (39%) in optB88-vdW and 0.16 (18%) in RPBE. On average rev-vdW-DF2 put the 7 from the gas 0.56 eV (77%) too low, the 5 splittings on the surface 0.29 eV (31%) too low and the 3 recombinations 0.28 eV (22%) too high. In rev-vdW-DF2, 29 differences between them of over 0.2 eV (0.87 on average) were 58% off, and 86% had the right sign. So rev-vdW-DF2 missed our pass mark (0.2 eV and 25%, with differences under 50% off and 85% right in sign). RPBE met it. Trends between faces are barely tested. No measured case had a halogen, a precursor or a large ligand, or was on Mo or a silicide.", "Against 9 binding energies of H, O and small molecules on Ru, Rh and Ir, derived from measurements, the mean absolute error was 0.33 eV (29% of the mean size) in rev-vdW-DF2, 0.49 (43%) in r²SCAN+rVV10, 0.33 (29%) in optB88-vdW and 0.29 (25%) in RPBE. In rev-vdW-DF2, all of them were too strong. RPBE's error is mostly that of NH₃ and two alkanes, which it binds too weakly or not at all. In rev-vdW-DF2, 7 differences between them of over 0.2 eV (0.61 on average) were 25% off, and 100% had the right sign. So rev-vdW-DF2 missed our pass mark (0.2 eV and 25%, with differences under 50% off and 85% right in sign). Trends between faces are barely tested. No measured case had a halogen, a precursor or a large ligand, or was on Mo or a compound."], "this_network": {"fragments": 72, "steps": {"with a saddle": 97, "with no saddle on their lowest proposed path": 4, "with an estimated top": 3, "dropped, since a fragment of theirs falls apart by itself": 1}, "layers": 14}, "how_steps_are_given": "Each functional's list is the reaction energy and the barrier (electronic, in eV), and log10 of the rate constant per second at 200, 300 and 400 °C. All are for the bare face, and count from reactants that lie apart, so crowding changes them. A rate is the constant times each reactant's coverage, and a landing's is for one site at its dose's pressure. The bonds and the prefactor are rev-vdW-DF2's, and the prefactor goes with the electronic barrier at 300 °C. The lists of fastest steps rank only scissions, chosen transfers and desorption, and not additions or most other reverse steps, which may be faster.", "cycle": {"simulation": "rev-vdW-DF2's at 400 °C", "outcome": "no growth of CuAl2", "route": "A closed route for one unit of film, which doesn't run at any useful rate. It's pieced together from the commonest steps in any of that simulation's cycles, with a preference for taking up a co-reactant and for ordinary by-products.", "net": {"reaction": "Cu(acac)2(g) + 2 [AlI3]2(g) + 4 H2(g) → CuAl2(s) + 2 Al(acac)I2(g) + 8 HI(g)", "electronic energy, and free energy at 200, 300 and 400 °C with each gas at 1 bar, in eV": {"rev-vdW-DF2": [3.34, 0.96, 0.52, 0.1], "r²SCAN+rVV10": [3.81, 1.43, 0.99, 0.56], "optB88-vdW": [3.9, 1.52, 1.08, 0.65], "RPBE": [3.14, 0.76, 0.32, -0.11]}, "agreement": "The functionals agree on the sign at 300 °C, where they differ by up to 0.76 eV, or 104% of its mean size.", "by_other_methods": {"about": "Enthalpy at 298 K, partly from measurement. The gases and the solid's free atoms are in each method, in Gaussians, with rev-vdW-DF2's vibrations. The atoms condense by their elements' measured enthalpies of sublimation (CRC Handbook, 2000), and a compound forms from its elements in rev-vdW-DF2. It has no spin–orbit coupling, whose lowering of a heavy atom would put deposition further downhill. No rate or simulation uses it. Against the tabulated enthalpies of 12 reductions of gaseous halides and oxides by H₂, the mean absolute error was 0.46 eV (20% of the mean size) in ωB97M-V, 0.55 (23%) in ωB97M(2) and 0.35 (15%) in CCSD(T). So ωB97M-V missed our pass mark (0.5 eV and 15%). On the 26 reactions by which the slabs' methods were checked, the mean absolute error was 0.72 eV (21% of the mean size) in ωB97M-V, 0.85 (25%) in ωB97M(2) and 0.32 (9.4%) in CCSD(T). On the 3 that burn ligands, the mean absolute error was 1.68 eV (2.7% of the mean size) in ωB97M-V, 1.68 (2.7%) in ωB97M(2) and 0.32 (2.1%) in CCSD(T) (on the 1 that gave a value). No scored case had Rh or Ir.", "enthalpy_at_25_°C_eV": {"ωB97M-V": 3.61, "ωB97M(2)": 3.74}}}, "doses": [{"dose": "Cu(acac)2", "sum": "CuAl2(s) + Cu(acac)2(g) + 4 I* → 2 Cu(s) + 2 Al(acac)I2(g)", "steps": [{"step": "Cu(acac)2(g) → Cu(acac)2*", "rev-vdW-DF2": [-4.47, 0.0, 3.7, 3.7, 3.6], "r²SCAN+rVV10": [-4.61, 0.0, 3.7, 3.7, 3.6], "optB88-vdW": [-4.74, 0.0, 3.7, 3.7, 3.6], "RPBE": [-2.16, 0.0, 3.7, 3.7, 3.6]}, {"step": "Cu(acac)2* → Cu(acac)* + acac*, with no saddle by assumption", "note": "Many starts of Cu(acac)2* fell apart as they relaxed on the learned potential PET-MAD, so the simulation lets it split and rejoin with no saddle, beside any path that has one. DFT didn't test that.", "reaction_energy_eV": {"rev-vdW-DF2": -0.45, "r²SCAN+rVV10": -0.52, "optB88-vdW": -0.38, "RPBE": -0.81}}, {"step": "Cu(acac)* → Cu* + acac*", "note": "Its lowest proposed path had no saddle. Any further barrier is the height of a pose on that path over the lowest one.", "rev-vdW-DF2": [-0.21, 0.0, 13.0, 13.1, 12.9], "r²SCAN+rVV10": [-0.2, 0.0, 13.0, 13.1, 13.0], "optB88-vdW": [-0.21, 0.0, 13.0, 13.1, 13.1], "RPBE": [-0.24, 0.0, 12.7, 12.6, 12.6], "log10_prefactor": 13.1}, {"step": "Cu* → Cu(s)", "reaction_energy_eV": {"rev-vdW-DF2": 0.0, "r²SCAN+rVV10": 0.02, "optB88-vdW": -0.02, "RPBE": 0.13}}, {"step": "1/2 CuAl2(s) → 1/2 Cu(s) + Al*", "times": "2", "reaction_energy_eV": {"rev-vdW-DF2": 0.27, "r²SCAN+rVV10": 0.19, "optB88-vdW": 0.28, "RPBE": 0.27}}, {"step": "Al* + acac* → Al(acac)*", "times": "2", "note": "Its top is the highest of several saddles.", "rev-vdW-DF2": [-0.12, 0.63, 6.3, 7.5, 8.3], "r²SCAN+rVV10": [-0.12, 0.85, 3.9, 5.5, 6.6], "optB88-vdW": [-0.15, 0.57, 7.0, 8.0, 8.7], "RPBE": [0.15, 0.74, 5.2, 6.5, 7.5], "bonds_at_the_saddle": "Al–O 2.24 Å", "log10_prefactor": 13.0}, {"step": "Al(acac)* + I* → Al(acac)I*", "times": "2", "rev-vdW-DF2": [-0.37, 0.07, 12.7, 12.9, 13.1], "r²SCAN+rVV10": [-0.25, 0.06, 12.8, 13.0, 13.1], "optB88-vdW": [-0.51, 0.03, 13.0, 13.1, 13.1], "RPBE": [-0.22, 0.0, 13.0, 13.1, 13.1], "bonds_at_the_saddle": "Al–I 3.22 Å", "log10_prefactor": 13.5}, {"step": "Al(acac)I* + I* → Al(acac)I2*", "times": "2", "note": "Its lowest proposed path had no saddle. Any further barrier is the height of a pose on that path over the lowest one.", "rev-vdW-DF2": [4.2, 5.8, 6.9], "r²SCAN+rVV10": [0.99, 0.99, 2.4, 4.3, 5.7], "optB88-vdW": [0.81, 0.81, 4.3, 5.9, 7.0], "RPBE": [0.86, 0.92, 3.5, 5.3, 6.6], "log10_prefactor": 13.0}, {"step": "Al(acac)I2* → Al(acac)I2(g)", "times": "2", "rev-vdW-DF2": [1.16, 1.16, 7.9, 10.0, 11.4], "r²SCAN+rVV10": [1.27, 1.27, 6.8, 9.1, 10.6], "optB88-vdW": [1.31, 1.31, 6.4, 8.7, 10.3], "RPBE": [-0.75, 0.0, 13.0, 13.1, 13.1], "log10_prefactor": 20.2}]}, {"dose": "AlI3", "sum": "2 Cu(s) + 2 [AlI3]2(g) → 2 CuAl2(s) + 12 I*", "steps": [{"step": "[AlI3]2(g) → 2 AlI3*", "times": "2", "rev-vdW-DF2": [-2.87, 0.0, 3.1, 1.4, 0.2], "r²SCAN+rVV10": [-3.17, 0.0, 4.0, 2.5, 1.1], "optB88-vdW": [-2.91, 0.0, 3.4, 1.7, 0.4], "RPBE": [-1.19, 0.0, -0.9, -1.9, -2.6]}, {"step": "AlI3* → AlI2* + I*", "times": "4", "rev-vdW-DF2": [-0.1, 0.01, 12.2, 12.2, 12.2], "r²SCAN+rVV10": [-0.15, 0.0, 12.5, 12.4, 12.4], "optB88-vdW": [-0.08, 0.0, 12.3, 12.3, 12.3], "RPBE": [-0.17, 0.04, 11.9, 12.0, 12.0], "bonds_at_the_saddle": "Al–I 3.05 Å", "log10_prefactor": 12.3}, {"step": "AlI2* → AlI* + I*", "times": "4", "rev-vdW-DF2": [-0.23, 0.24, 9.9, 10.4, 10.7], "r²SCAN+rVV10": [-0.34, 0.19, 10.5, 10.9, 11.1], "optB88-vdW": [-0.15, 0.27, 9.6, 10.1, 10.5], "RPBE": [-0.32, 0.3, 9.3, 9.9, 10.3], "bonds_at_the_saddle": "Al–I 3.60 Å", "log10_prefactor": 12.5}, {"step": "AlI* → Al* + I*", "times": "4", "rev-vdW-DF2": [-0.2, 0.21, 10.0, 10.4, 10.6], "r²SCAN+rVV10": [-0.33, 0.15, 10.6, 10.8, 11.1], "optB88-vdW": [-0.16, 0.24, 9.6, 10.1, 10.4], "RPBE": [0.01, 0.37, 8.3, 9.0, 9.4], "bonds_at_the_saddle": "Al–I 2.83 Å", "log10_prefactor": 12.2}, {"step": "1/2 Cu(s) + Al* → 1/2 CuAl2(s)", "times": "4", "reaction_energy_eV": {"rev-vdW-DF2": -0.27, "r²SCAN+rVV10": -0.19, "optB88-vdW": -0.28, "RPBE": -0.27}}]}, {"dose": "H2", "sum": "4 H2(g) + 8 I* → 8 HI(g)", "steps": [{"step": "H2(g) → H2*", "times": "4", "rev-vdW-DF2": [-0.04, 0.0, 5.8, 5.7, 5.7], "r²SCAN+rVV10": [-0.04, 0.0, 5.8, 5.7, 5.7], "optB88-vdW": [-0.06, 0.0, 5.8, 5.7, 5.7], "RPBE": [0.01, 0.01, 5.8, 5.7, 5.7]}, {"step": "H2* → 2 H*", "times": "4", "rev-vdW-DF2": [-0.45, 0.68, 3.5, 4.6, 5.3], "r²SCAN+rVV10": [-0.78, 0.42, 6.2, 6.8, 7.3], "optB88-vdW": [-0.41, 0.79, 2.3, 3.6, 4.5], "RPBE": [-0.34, 0.83, 2.0, 3.3, 4.3], "bonds_at_the_saddle": "H–H 1.23 Å", "log10_prefactor": 10.6}, {"step": "H* + I* → HI*", "times": "8", "rev-vdW-DF2": [1.68, 1.75, -4.6, -1.3, 1.0], "r²SCAN+rVV10": [2.04, 2.09, -8.2, -4.3, -1.5], "optB88-vdW": [1.67, 1.74, -4.5, -1.2, 1.1], "RPBE": [1.61, 1.64, -3.4, -0.3, 1.8], "bonds_at_the_saddle": "I–H 1.64 Å", "log10_prefactor": 14.1}, {"step": "HI* → HI(g)", "times": "8", "rev-vdW-DF2": [0.3, 0.3, 11.7, 12.1, 12.3], "r²SCAN+rVV10": [0.29, 0.29, 11.8, 12.1, 12.4], "optB88-vdW": [0.34, 0.34, 11.3, 11.7, 12.0], "RPBE": [-0.07, 0.0, 13.0, 13.1, 13.1], "log10_prefactor": 14.7}]}]}, "competing_reactions": {"fastest_steps_of_each_reactant_and_ligand": {"Cu(acac)2*": [{"step": "Cu(acac)2* → Cu(acac)* + acac*", "note": "Its lowest proposed path had no saddle. Any further barrier is the height of a pose on that path over the lowest one. In DFT further bonds parted beyond its top.", "rev-vdW-DF2": [-0.45, 0.0, 13.0, 13.1, 13.1], "r²SCAN+rVV10": [-0.52, 0.0, 13.0, 13.1, 13.1], "optB88-vdW": [-0.38, 0.0, 13.0, 13.1, 13.1], "RPBE": [-0.81, 0.0, 13.0, 13.1, 13.1], "log10_prefactor": 13.1}, {"step": "Cu(acac)2* → Cu(CH3C(O)CHC(CH2)O)(acac)* + H*", "rev-vdW-DF2": [0.23, 0.77, 5.1, 6.2, 7.0], "r²SCAN+rVV10": [0.02, 0.74, 5.3, 6.4, 7.2], "optB88-vdW": [0.28, 0.79, 4.8, 6.0, 6.9], "RPBE": [0.52, 1.01, 2.4, 4.1, 5.2], "bonds_at_the_saddle": "C–H 1.75 Å", "log10_prefactor": 13.0}, {"step": "Cu(acac)2* + H* → Cu(acac)* + Hacac*", "note": "Its top isn't a converged saddle, but is held where a learned potential's was.", "rev-vdW-DF2": [0.51, -0.8, 1.6, 3.3], "r²SCAN+rVV10": [0.61, 1.5, -2.5, 0.2, 2.1], "optB88-vdW": [0.57, 1.44, -1.8, 0.8, 2.6], "RPBE": [0.54, 1.49, -2.4, 0.3, 2.2], "log10_prefactor": 13.4}, {"step": "Cu(acac)2* → Cu(acac)2(g)", "rev-vdW-DF2": [4.47, 4.47, -28.4, -20.1, -14.4], "r²SCAN+rVV10": [4.61, 4.61, -29.8, -21.4, -15.4], "optB88-vdW": [4.74, 4.74, -31.2, -22.5, -16.4], "RPBE": [2.16, 2.16, -3.7, 0.2, 2.9], "log10_prefactor": 19.2}], "AlI3*": [{"step": "AlI3* → AlI2* + I*", "values": "as above"}, {"step": "AlI3* → AlI3(g)", "rev-vdW-DF2": [1.94, 1.94, -3.1, 0.4, 2.7], "r²SCAN+rVV10": [2.15, 2.15, -5.3, -1.5, 1.1], "optB88-vdW": [1.97, 1.97, -3.4, 0.1, 2.5], "RPBE": [0.91, 0.91, 7.9, 9.4, 10.4], "log10_prefactor": 17.4}], "H2*": [{"step": "H2* → H2(g)", "rev-vdW-DF2": [0.04, 0.04, 11.5, 11.4, 11.4], "r²SCAN+rVV10": [0.04, 0.04, 11.6, 11.5, 11.4], "optB88-vdW": [0.06, 0.06, 11.4, 11.3, 11.3], "RPBE": [-0.01, 0.0, 12.1, 11.9, 11.7], "log10_prefactor": 11.8}, {"step": "H2* → 2 H*", "values": "as above"}], "acac*": [{"step": "acac* → CH3CCHC(CH3)O* + O*", "rev-vdW-DF2": [-0.79, 0.41, 7.7, 8.3, 8.8], "r²SCAN+rVV10": [-0.97, 0.46, 7.2, 7.9, 8.4], "optB88-vdW": [-0.95, 0.36, 8.2, 8.8, 9.1], "RPBE": [0.22, 1.1, 0.3, 2.3, 3.6], "bonds_at_the_saddle": "C–O 1.94 Å", "log10_prefactor": 12.0}, {"step": "acac* → CH3C(O)CHC(CH2)O* + H*", "rev-vdW-DF2": [0.11, 1.04, 2.7, 4.3, 5.5], "r²SCAN+rVV10": [0.02, 1.05, 2.6, 4.2, 5.4], "optB88-vdW": [0.16, 1.06, 2.5, 4.1, 5.3], "RPBE": [0.54, 1.29, 0.1, 2.1, 3.6], "bonds_at_the_saddle": "C–H 1.70 Å", "log10_prefactor": 13.5}]}, "the_precursor_alone": {"about": "One dose and purge of the precursor on the clean face at 400 °C, in rev-vdW-DF2's simulation.", "gases_given_off_less_taken_up_per_nm2": {"H2(g)": 4.8, "Cu(acac)2(g)": -2.5, "CH3CCH(g)": 0.4, "C2H2(g)": 0.36, "CH3CHCHC(CH3)O(g)": 0.34, "C2H4(g)": 0.0052}, "left_on_each_nm2": {"O*": 5.3, "Al*": 3.0, "CHCC*": 2.9, "Al(acac)*": 2.2, "Cu*": 2.0, "CH3CCHCCH2*": 0.37}, "one_of_its_routes": "CuAl2(s) + Cu(acac)2(g) → 2 Al(acac)* + 2 Cu*", "steps": [{"step": "Cu(acac)2(g) → Cu(acac)2*", "values": "as above"}, {"step": "Cu(acac)2* → Cu(acac)* + acac*, with no saddle by assumption", "values": "as above"}, {"step": "Cu(acac)* → Cu* + acac*", "values": "as above"}, {"step": "1/2 CuAl2(s) → 1/2 Cu(s) + Al*", "times": "2", "values": "as above"}, {"step": "Al* + acac* → Al(acac)*", "times": "2", "values": "as above"}, {"step": "Cu(s) → Cu*", "reaction_energy_eV": {"rev-vdW-DF2": 0.0, "r²SCAN+rVV10": -0.02, "optB88-vdW": 0.02, "RPBE": -0.13}}]}, "by_thermodynamics": {"about": "Each reactant's most favourable overall reaction by itself or with the film, whatever its rate, among the calculated solids and this network's gases, by rev-vdW-DF2's free energy at 300 °C.", "Cu(acac)2": {"reaction": "17 CuAl2(s) + Cu(acac)2(g) → 4/3 Al2O3(s) + 10/3 Al4C3(s) + 18 CuAl(s) + 7 H2(g)", "electronic energy, and free energy at 200, 300 and 400 °C with each gas at 1 bar, in eV": {"rev-vdW-DF2": [-17.34, -20.57, -20.88, -21.2], "r²SCAN+rVV10": [-19.8, -23.02, -23.34, -23.66], "optB88-vdW": [-19.95, -23.18, -23.49, -23.81], "RPBE": [-11.14, -14.36, -14.67, -14.99]}, "agreement": "The functionals agree on the sign at 300 °C, where they differ by up to 8.82 eV, or 43% of its mean size."}, "AlI3": "none", "H2": "none"}, "decomposition_in_the_gas": {"method": "Single points in Gaussian bases in our DFT code, on PBE0-D3(BJ) structures, for the single steps that a search with the learned potential OrbMol-v2 found likeliest. Saddles have transition-state theory's rates, and bonds that break without one a ceiling, from rejoining at every collision. The rates are for 10 Pa of the vapour in 100 Pa of N2, and are forward ones alone, so less is lost where the products rejoin. Surfaces, chains and routes of several steps aren't counted, and can be far faster. Against 5 measured rates of silanes' and aluminium alkyls' eliminations at high pressure, the rates were off by a mean factor of 18.1 in ωB97M-V, 19.8 in PBE0-D3(BJ) and 86.0 in r²SCAN-D4. As free-energy barriers, in ωB97M-V, 8 differences between them of over 0.2 eV (0.68 on average) were 29% off, and 100% had the right sign. So ωB97M-V missed our pass mark (tenfold, with differences under 50% off and 85% right in sign). No transition metal's rate was checked, nor the slowing at low pressure. These rates aren't in the simulation.", "Cu(acac)2": {"fastest_at_400_°C": "Cu(acac)2 → Cu(acac) + acac", "log10 of a ceiling on the calculated channels' forward rate per second at 200, 300 and 400 °C": {"ωB97M-V": [-11.2, -6.0, -2.1], "PBE0-D3(BJ)": [-11.6, -6.8, -3.0], "r²SCAN-D4": [-8.2, -4.2, -1.4], "ωB97M(2)": [-9.2, -4.1, -0.4]}}, "AlI3": {"fastest_at_400_°C": "AlI3 → AlI2 + I", "log10 of a ceiling on the calculated channels' forward rate per second at 200, 300 and 400 °C": {"ωB97M-V": [-21.0, -15.3, -11.3], "PBE0-D3(BJ)": [-20.9, -15.2, -11.2], "r²SCAN-D4": [-20.4, -14.8, -10.9], "ωB97M(2)": [-22.0, -16.1, -12.0], "CCSD(T)": [-21.9, -16.1, -12.0]}, "notes_on_the_results": {"doubts": ["The splitting of Al2I6 isn't counted as decomposition. In ωB97M-V, 14.1% of the formula units in 10 Pa are single AlI3 at 100 °C, and 100% at 400 °C. The total lacks their reactions with each other, and the oligomers' own channels."]}}, "H2": {"fastest_at_400_°C": "H2 → 2 H", "log10 of a ceiling on the calculated channels' forward rate per second at 200, 300 and 400 °C": {"ωB97M-V": [-39.8, -31.6, -25.8], "PBE0-D3(BJ)": [-38.0, -30.1, -24.5], "r²SCAN-D4": [-39.4, -31.3, -25.6], "ωB97M(2)": [-39.8, -31.6, -25.8], "CCSD(T)": [-40.2, -31.9, -26.1]}}}}, "simulated_growth": {"about": "Simulated every 25 °C. Growth is the metal's atoms a nm² in the last cycle, and counts from 0.15. It's unlimited, as in chemical vapour deposition, if it's over 30 or if a dose of the precursor by itself still deposits over a quarter as much after 200 to 1,900 s of it, on the shared steps, which lack any traps or routes that this cycle's add. That deposit may then still be changing, by tenfold or more. What one reactant deposits otherwise is named at about that share, and etching is a net loss of the metal. Such rates assume an endless supply of gas. Self-limited growth needn't be saturated, since the cycle may clear the residues that stop a reactant by itself. A window is where growth is self-limited, the metal's share of the deposit is within 9 at.% of the film's, the precursor doesn't go on depositing with its residues, and no foreign solid is named. One is named only if it's favoured at the end of every dose (in unlimited growth, of the precursor's), among the elements and the incomplete set of compounds, nearly all binary, that were calculated. The face also has to hold over one atom a nm² of each of its foreign elements, even if only in whole ligands, so a solid may be favoured within a window too. Of several, the one that gains most for each of its atoms is named, though another may be more stable. Where the cycles swing, and no solid passes that test in all of them, one that passes it in over half of them is named. All four functionals put every checked deposition from a halide, a carbonyl or RuO4 too far uphill, by about half of its enthalpy's mean size, so a lack of growth, or etching, may be false even where they agree.", "doubt": "Any metal from the precursor by itself grows at this compound face's rates, though it would soon cover the face, so such growth may be false. As the precursor lands, a ligand already lets go of much of its hold on the metal, so its binding includes that, and its first barriers aren't those of the whole molecule. Whether a search finds such a form is partly chance, and can make similar precursors' binding differ by over 2 eV. The precursor's carbon has no sink in the model's main runs, so any that stays shuts the face, and limits the growth by assumption. A lack of deposition by the precursor alone, or a window's upper end, is therefore no sign that it's stable. In the other limit, if its carbon can also become graphite with no barrier, which may be too easy, the precursor alone still stops up to 650 °C in rev-vdW-DF2. Other residues, or fragments that don't reach bare C, can still shut the face, so that is no sign of stability either. At 50 °C in RPBE the cycles don't settle, but swing, and their mean is given. Such swings need the model's uniform layer, and may not be real. Up to 400 °C the film is etched as CuI in only some functionals (350 to 400 °C in RPBE), so that may be their error. At 350 °C that gas's vapour pressure is about 1e-5 Pa in rev-vdW-DF2, 1e-9 Pa in r²SCAN+rVV10, 1e-6 Pa in optB88-vdW and 1e2 Pa in RPBE. Near or below the simulated amounts of Cu*, I* and O*, DFT's layers rebuild the face or react, so their saturation is unsure, and a real face may go on reacting.", "rev-vdW-DF2": {"outcomes": {"50 to 100 °C": "no growth of CuAl2, with solid Al2O3 favoured", "125 to 300 °C": "no growth of CuAl2, with solid C favoured", "325 to 350 °C": "no growth of CuAl2, with solid Al2O3 favoured", "375 to 450 °C": "no growth of CuAl2", "475 to 500 °C": "etching", "525 °C": "etching, with solid Al2O3 favoured", "550 to 650 °C": "etching; a dose converts or removes nearly all of the main solid within reach, so the amounts may depend on that assumed depth"}, "°C": [100, 150, 200, 250, 300, 350, 400], "Cu in a cycle": [0, -0.0062, 0, 0, 0.011, 0, 0], "Al in a cycle": [-0.0054, -0.035, -0.0073, 0, -0.0052, -0.048, -0.0065], "Cu from the precursor alone, with no sink for its carbon": [0, 0, 0, 0, 0, 0, 0], "Cu from the precursor alone, if its residues can form solids, and its carbon graphite, with no barrier": [0, 0, 0, 0, 0.0072, 0.017, 0], "still_changing_in_the_last_cycle": "50, 200 and 300 °C", "where_the_film_loses_almost_only_Al,_which_can't_last": "325 to 350 °C", "C left in broken ligands by its first dose": [11, 11, 11, 11, 11, 11, 10], "at_400_°C_where_the_cycles_give_no_growth": {"left_on_each_nm2": {"O*": 15, "Cu*": 6.5, "I*": 3.5, "CuI*": 0.47}}}, "r²SCAN+rVV10": {"outcomes": {"50 to 150 °C": "no growth of CuAl2, with solid Al2O3 favoured", "175 to 300 °C": "no growth of CuAl2, with solid C favoured", "325 to 600 °C": "no growth of CuAl2, with solid Al2O3 favoured", "625 °C": "self-limited growth, off the film's composition, with solid Al2O3 favoured", "650 °C": "unlimited growth, off the film's composition, with solid C favoured"}, "°C": [100, 150, 200, 250, 300, 350, 400], "Cu in a cycle": [0, 0, 0.012, 0, 0.01, 0, 0], "Al in a cycle": [0, -0.012, -0.0062, 0, 0, 0, 0], "Cu from the precursor alone, with no sink for its carbon": [0, 0, 0, 0, 0, 0, 0], "Cu from the precursor alone, if its residues can form solids, and its carbon graphite, with no barrier": [0, 0, 0, 0, 0, 0.0082, 0], "still_changing_in_the_last_cycle": "200 and 400 °C", "C left in broken ligands by its first dose": [10, 10, 11, 11, 11, 11, 11], "at_400_°C_where_the_cycles_give_no_growth": {"left_on_each_nm2": {"O*": 15, "Cu*": 6.4, "I*": 4.1, "CuI*": 0.1}, "most_limiting_step": "None was confirmed. Making H* + I* → HI* ten times faster both ways raises the growth a few cycles later from 0.00031 to 0.0017, the most of 12 tried that pile up no residue, but that gain fades. Over the last 20 of 200 more cycles the mean growth is 7.8e-05 with that haste, and 6.3e-05 without. No other step was followed so long."}}, "optB88-vdW": {"outcomes": {"50 to 100 °C": "no growth of CuAl2, with solid Al2O3 favoured", "125 to 300 °C": "no growth of CuAl2, with solid C favoured", "325 to 450 °C": "no growth of CuAl2", "475 to 500 °C": "etching", "525 to 650 °C": "etching; a dose converts or removes nearly all of the main solid within reach, so the amounts may depend on that assumed depth"}, "°C": [100, 150, 200, 250, 300, 350, 400], "Cu in a cycle": [0, 0, 0, 0, 0.0088, 0, -0.0069], "Al in a cycle": [0, 0, -0.031, -0.0079, 0, 0, -0.014], "Cu from the precursor alone, with no sink for its carbon": [0, 0, 0, 0, 0, 0, 0], "Cu from the precursor alone, if its residues can form solids, and its carbon graphite, with no barrier": [0, 0, 0, 0, 0.0073, 0.016, 0], "still_changing_in_the_last_cycle": "200, 250 and 300 °C", "where_the_film_loses_almost_only_Al,_which_can't_last": "225 °C", "C left in broken ligands by its first dose": [11, 11, 11, 11, 11, 11, 8.5], "at_400_°C_where_the_cycles_give_no_growth": {"left_on_each_nm2": {"O*": 15, "Cu*": 6.5, "I*": 3.8, "CuI*": 0.29}}}, "RPBE": {"outcomes": {"50 to 75 °C": "no growth of CuAl2, with solid Al2O3 favoured", "100 to 325 °C": "no growth of CuAl2, with solid C favoured", "350 °C": "etching, with solid Al2O3 favoured", "375 °C": "etching, with solid Al2O3 favoured; a dose converts or removes nearly all of the main solid within reach, so the amounts may depend on that assumed depth", "400 to 650 °C": "etching; a dose converts or removes nearly all of the main solid within reach, so the amounts may depend on that assumed depth"}, "°C": [100, 150, 200, 250, 300, 350, 400], "Cu in a cycle": [0, 0, 0, 0.013, -0.017, -0.45, -5.0], "Al in a cycle": [0, 0, 0, -0.011, -0.034, -0.89, -10], "Cu from the precursor alone, with no sink for its carbon": [0, 0, 0, 0, 0, 0.011, 0.011], "Cu from the precursor alone, if its residues can form solids, and its carbon graphite, with no barrier": [0, 0, 0, 0, 0, 0.016, 0.013], "still_changing_in_the_last_cycle": "75 and 275 °C", "earlier_cycles_that_did_grow_where_the_last_doesn't,_if_ten_or_more": {"100 °C": 27, "150 °C": 10, "300 °C": 16}, "where_the_layer_swings_from_cycle_to_cycle_so_that_the_last_ones'_mean_is_given": "50 °C", "C left in broken ligands by its first dose": [3.1, 11, 11, 11, 11, 11, 11], "at_325_°C_where_the_cycles_give_no_growth": {"left_on_each_nm2": {"O*": 8.5, "Cu*": 6.6, "CuI*": 1.1, "CH3CCHCCH2*": 1.1}}}, "rev-vdW-DF2, if every adsorbate crowds every other": {"50 to 200 °C": "no growth of CuAl2, with solid Al2O3 favoured", "225 to 400 °C": "no growth of CuAl2, with solid C favoured", "425 to 650 °C": "no growth of CuAl2, with solid Al2O3 favoured"}, "rev-vdW-DF2, if a metal atom can join or leave the film with one halogen, as at a kink": {"50 to 100 °C": "no growth of CuAl2, with solid Al2O3 favoured", "125 to 300 °C": "no growth of CuAl2, with solid C favoured", "325 to 350 °C": "no growth of CuAl2, with solid Al2O3 favoured", "375 to 450 °C": "no growth of CuAl2", "475 to 500 °C": "etching", "525 °C": "etching, with solid Al2O3 favoured", "550 to 650 °C": "etching; a dose converts or removes nearly all of the main solid within reach, so the amounts may depend on that assumed depth"}}, "one_simulated_cycle": {"about": "Cycle 100 of rev-vdW-DF2's simulation at 400 °C, on each nm². Only the largest amounts are given.", "doses": [{"dose": "Cu(acac)2", "gases_given_off_less_taken_up": {}, "left_after_its_purge": {"O*": 15, "Cu*": 6.5, "I*": 3.5, "CuI*": 0.47}, "change_in_solids": {}}, {"dose": "AlI3", "gases_given_off_less_taken_up": {"AlI(g)": 1.3, "AlI3(g)": -1.3, "I2(g)": 0.53, "I(g)": 0.089}, "left_after_its_purge": {"O*": 15, "Cu*": 6.5, "I*": 5.0, "CuI*": 0.42}, "change_in_solids": {"Cu(s)": 0.061}}, {"dose": "H2", "gases_given_off_less_taken_up": {"HI(g)": 1.4, "H2(g)": -0.68, "I2(g)": 0.019, "I(g)": 0.0058}, "left_after_its_purge": {"O*": 15, "Cu*": 6.5, "I*": 3.5, "CuI*": 0.47}, "change_in_solids": {"Cu(s)": -0.048}}]}, "simulated_window_up_to_400_°C": {"rev-vdW-DF2": "none", "r²SCAN+rVV10": "none", "optB88-vdW": "none", "RPBE": "none", "agreement": "No functional has one.", "rev-vdW-DF2, if every adsorbate crowds every other": "none", "rev-vdW-DF2, if a metal atom can join or leave the film with one halogen, as at a kink": "none"}}